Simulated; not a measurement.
{"formula": "SrLa2Ir9", "space_group": "R-3m", "property": "relaxed structure and formation energy", "method": {"name": "r²SCAN", "program": "dft", "known_error": "On alloys and other crystals with few anions or none in our tests, it missed measured formation enthalpies by 0.05 eV per atom and volumes by 1.5% on average. Its competing phases and elements may have used any of our builds. Put on one zero, their energies agreed within 0.13 meV per atom in nine of ten, but about one magnetic run in fifty ended in another state."}, "notes": ["A learned potential took the relaxation's first steps, and DFT finished it. No distortion of lower symmetry was looked for, except any that an order of spins or orbitals brings, so the crystal may be unstable against one.", "The values with spin–orbit coupling rest on a further run, with no atom moved. All the others leave it out.", "The hull is built from a list of measured and predicted phases of these elements, in the same method. Most of those were relaxed by a learned potential and then loosely by DFT, which in a few left the potential's cell as it was.", "In our tests the cohesive energies of 22 transition metals missed by 0.4 eV per atom on average, and a compound carries its elements' errors in proportion.", "The states at the Fermi level are averaged over about 0.1 eV.", "A label such as Ir1 counts that element's sites, in the structure's order.", "The formation energy is relative to fcc Sr (ferromagnetic in r²SCAN, unlike the real metal; the moments lower that metal by about 8 meV per Sr atom), double hcp La and fcc Ir.", "Our list of phases has no other structure of this formula, so none was compared."], "structure": {"cell": {"a": 5.402, "c": 26.43}, "sites": [["Sr", "3a", 0, 0, 0], ["La", "6c", 0, 0, 0.1385], ["Ir", "3b", 0, 0, 0.5], ["Ir", "6c", 0, 0, 0.3306], ["Ir", "18h", 0.1633, 0.8367, 0.4131]], "relaxed_in": "r²SCAN", "before_relaxation": {"source": "a calculated one from the Alexandria database", "space_group": "R-3m", "cell": {"a": 5.428, "c": 26.586}, "sites": [["Sr", "3a", 0, 0, 0], ["La", "6c", 0, 0, 0.1385], ["Ir", "3b", 0, 0, 0.5], ["Ir", "6c", 0, 0, 0.3311], ["Ir", "18h", 0.164, 0.836, 0.4135]]}}, "values": {"formation_energy_eV_per_atom": -0.457, "energy_above_hull_meV_per_atom": 28, "cohesive_energy_eV_per_atom": 6.61, "band_gap_eV": 0.0, "states_at_fermi_level_per_eV_per_atom": 0.77, "unenhanced_sommerfeld_coefficient_mJ_per_K2_per_mol_of_atoms": 1.82, "density_g_per_cm3": 15.63, "volume_Å3_per_atom": 18.56, "magnetic_order": "none", "formation_energy_with_spin_orbit_eV_per_atom": -0.463, "band_gap_with_spin_orbit_eV": 0.0, "states_at_fermi_level_with_spin_orbit_per_eV_per_atom": 0.85, "dimensions_of_bonding": 3, "is_polar": false, "nearest_neighbours_Å": {"Ir–Ir": 2.58, "La–Ir": 3.12, "Sr–Ir": 3.12}, "neighbours": {"Sr": "18 Ir (6 at 3.12 and 12 at 3.43 Å) and 2 La at 3.66 Å", "La": "12 Ir (6 at 3.12, 3 at 3.21 and 3 at 3.43 Å), 3 La at 3.46 Å and 1 Sr at 3.66 Å", "Ir1": "6 Ir at 2.76 Å and 6 La at 3.21 Å [icosahedron]", "Ir2": "9 Ir (3 at 2.58, 3 at 2.66 and 3 at 3.12 Å) and 3 Sr at 3.12 Å", "Ir3": "7 Ir at 2.58 to 2.76 Å, 3 La (2 at 3.12 and 1 at 3.43 Å) and 2 Sr at 3.43 Å [icosahedron]"}, "lowest_mixture_of_other_formulas": [{"formula": "LaIr2", "space_group": "Fd-3m", "share_of_atoms": 0.5, "formation_energy_eV_per_atom": -0.781, "structure_is_from": "the Materials Project"}, {"formula": "SrIr2", "space_group": "P4_132", "share_of_atoms": 0.25, "formation_energy_eV_per_atom": -0.379, "structure_is_from": "our own calculations"}, {"formula": "Ir", "share_of_atoms": 0.25}], "energy_above_that_mixture_meV_per_atom": 28}, "notes_on_the_results": {"notes": ["The relaxed crystal is itself among the listed phases, one from Alexandria.", "No lower state came from starting with parallel or opposed spins."]}, "run_times": {"relaxation_and_ground_state": ["The learned potential PET-MAD, first guess at the structure, which DFT may not use (12 atoms): 12 s on 4 vCPUs (AMD EPYC).", "r²SCAN single point, 8 runs (12 atoms): from 10 s (200 k-points, light settings) to 31 s (196 k-points, spin-polarised, light settings) on 4 vCPUs (AMD EPYC), summing to 2.5 min.", "r²SCAN single point, 3 runs (24 atoms, spin-polarised, light settings): from 19 s (98 k-points) to 43 s (100 k-points) on 16 vCPUs (AMD EPYC), summing to 91 s.", "r²SCAN relaxation (12 atoms, 196 k-points, 5 steps): 11 s on 16 vCPUs (AMD EPYC).", "r²SCAN single point with band energies (12 atoms, 242 k-points, bands at 98 k-points): 12 s on 16 vCPUs (AMD EPYC).", "r²SCAN single point with density of states (12 atoms, 108 k-points, 864-point k-mesh for the density of states): 11 s on 16 vCPUs (AMD EPYC).", "r²SCAN+SOC single point with density of states (12 atoms, 108 k-points, 864-point k-mesh for the density of states): 40 s on 16 vCPUs (AMD EPYC).", "Together these used 55 vCPU-minutes."]}}